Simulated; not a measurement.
{"material": "Sr on Ga₂AsP(110)", "family": "semiconductors under one contact", "design": {"semiconductor": "Ga2AsP", "face": "(110)", "contact": "Sr"}, "name": "Sr on Ga₂AsP(110)", "semiconductor": "Ga2AsP", "semiconductor_face": "(110)", "contact": "Sr", "contact_structure": "fcc", "contact_space_group": "Fm-3m", "spin": "none, so any magnetic order is left out", "terminating_element": null, "segregated_element": null, "method": "Periodic cells of alternating semiconductor and contact, each with two interfaces and its own orientation of the contact, which takes the strain. The learned potential PET-MAD chose each cell's endings and arrangement. Our DFT code then relaxed all but the semiconductor's middle in r²SCAN (PAW, 480 eV). A barrier joins r²SCAN's Fermi level to the bulk's HSE06 band edges through the electrostatic potential in that middle, with spin–orbit coupling in the valence edge. It and the interface energy are means of the cell's two interfaces. The interface energy is against the bulk semiconductor and the strained contact, whose strain energy is the learned potential's, at the chemical potentials given, which are in the middle of any range that is left free, and against the pure element for any added atoms. That with no reservoir has each cell at the potentials that favour it least, of those that the two crystals allow with the difference between the two mixed elements held as given. A relaxation has settled once its forces are under 0.12 eV/Å and the next step promises under 0.03 eV, or once they are under 0.35 eV/Å and two steps have gained under 0.03 eV.", "check_against_measurements": {"summary": "The calculated electron barriers were compared with 84 published values, for cleanly laid metals and a few silicides on 16 semiconductors, and their difference between two semiconductors under one contact was 0.42 eV off (root mean square), or 0.38 eV without two partly finished cases. Diamond, SiC, GaN and ZnO were then set aside, as their barriers had been 0.6 to 1.2 eV off in separate checks of changing the contact, and on the other eleven it was 0.30 eV off, against 0.58 eV for predicting none, with barriers that were 0.16 eV too low on average, and nearly 0.4 eV on ZnS, ZnTe and CdTe. The difference between two contacts on one III–V crystal was worse than predicting none, and so was that between two nitrides or other such compounds on Si or Ge. On Ge, counting a later comparison, six of the seven contacts that were calculated under 0.35 eV measure 0.49 to 0.60. The ordered alloys, InAs, GaSb, AlSb, AlP, BP, BAs, BeTe, CdSe, the polar faces of CdS, compound contacts on any of these but Si and Ge, hole barriers, interface energies and the effect of changing the face are unchecked.", "properties": {"electron barrier": {"bar": "missed, with an error in a change of 0.42 eV, against a bar of 0.40 and 1.50 for predicting no change, once two partly finished cases are counted", "least_change_taken_as_resolved": "0.45 eV"}}, "failed": {"a barrier's change between two contacts on one III–V crystal": "an error in a change of 0.22 eV, against a bar of 0.40 and 0.17 for predicting no change", "a barrier's change between two nitrides or other such compounds on Si or Ge": "an error in a change of 0.36 eV, against a bar of 0.40 and 0.26 for predicting no change"}}, "notes": ["arsenic's chemical potential is against its layers as r²SCAN relaxed them, which lie much further apart than in grey arsenic", "every interface is clean and at 0 K; the search lets the outer 3 to 4 Å of each crystal mix, which for a reactive metal can take up most or all of the contact, as that may be only 11 Å thick", "the search is short and can miss the lowest arrangement, and the barriers have no image lowering or band bending", "the k-mesh is shifted to leave out the zone's centre, so states at a band's very edge aren't sampled; a negative barrier means that the Fermi level lies in the band, and its size is rough", "VASP supplied the band edges' small steps from the k-mesh to the true extrema, and the spin–orbit shift", "the two mixed elements' chemical potentials differ as the energies of formation of GaAs and GaP do, or as nearly as the contact allows", "Ga₂AsP is an ordered crystal, which stands for the alloy with equal parts"], "caution": "Some of these results are doubtful; see the notes after them.", "electron_barrier_eV": 0.83, "hole_barrier_eV": 0.97, "hse06_band_gap_eV": 1.81, "interface_energy_J_per_m2": -2.55, "interface_energy_with_no_reservoir_J_per_m2": -2.39, "values_are": "means over the cells", "cells_without_a_result": 0, "barrier_standard_error_eV": 0.14, "barrier_standard_error_is": "from the 0.14 eV by which such a contact's cells usually scatter", "chemical_potentials_against_the_elements_eV": {"Ga": -0.44, "As": -0.44, "P": -0.59, "Sr": 0.0}, "cells": [{"contact_face": "(100)", "contact_strains_percent": [1.9, -3.9], "area_angstrom2": 109.3, "formula": "As37Ga63P31Sr30", "electron_barrier_eV": 0.83, "hole_barrier_eV": 0.97, "interface_energy_J_per_m2": -2.55, "rough_electron_barriers_at_the_semiconductors_upper_and_lower_faces_from_the_field_in_its_middle_eV": [0.93, 0.74], "depth_of_the_deepest_atom_whose_bonding_differs_from_the_bulks_angstrom": 3.8, "k_mesh": [4, 2, 1], "largest_force_eV_per_angstrom": 0.09, "relaxation_settled": true, "thickest_mixed_layer_angstrom": 7.0, "contact_atoms": 30, "contact_atoms_over_3.6_angstrom_from_the_semiconductors": 0, "structure_from_the_learned_potential": {"lattice_angstrom": [[-7.861, 5.561, 0.0], [-3.93, -11.122, 0.0], [-3.433, 6.729, 37.254]], "species": ["As", "As", "As", "As", "As", "As", "Ga", "Sr", "Sr", "Sr", "Ga", "Sr", "As", "P", "Ga", "Ga", "Sr", "Sr", "Ga", "P", "P", "P", "P", "Ga", "Ga", "Ga", "Ga", "Ga", "Ga", "Ga", "Ga", "As", "Ga", "As", "As", "As", "As", "Ga", "P", "Ga", "P", "Ga", "P", "Ga", "P", "Ga", "P", "As", "Ga", "As", "Ga", "As", "Ga", "As", "Ga", "As", "Ga", "Ga", "P", "Ga", "P", "Ga", "P", "Ga", "P", "Ga", "P", "As", "Ga", "As", "Ga", "As", "Ga", "As", "Ga", "As", "Ga", "Ga", "P", "Ga", "P", "Ga", "P", "Ga", "P", "Ga", "P", "As", "Ga", "As", "Ga", "As", "Ga", "As", "Ga", "As", "Ga", "Ga", "P", "Ga", "P", "Ga", "P", "Ga", "P", "Ga", "P", "As", "As", "As", "As", "Ga", "As", "Ga", "Ga", "Ga", "Ga", "Ga", "Ga", "Ga", "P", "P", "P", "P", "Ga", "Ga", "P", "Sr", "Ga", "Sr", "Sr", "Sr", "Ga", "Sr", "Sr", "Ga", "P", "Ga", "As", "As", "As", "Sr", "Sr", "Sr", "Sr", "Sr", "Sr", "As", "As", "Sr", "Sr", "Sr", "Sr", "Sr", "Sr", "Sr", "Sr", "Sr", "Sr", "Sr", "Sr"], "cartesian_positions_angstrom": [[-5.102, -7.684, -18.039], [-4.285, 0.953, -15.444], [-10.499, -6.349, -15.616], [-8.296, -1.1, -15.501], [-2.636, -3.294, -13.88], [-4.285, -7.877, -13.981], [-7.779, -3.104, -14.023], [-9.962, -4.904, -12.792], [-4.506, 1.016, -12.383], [-5.601, -5.007, -12.734], [-8.675, 2.783, -11.959], [-9.79, -0.749, -12.59], [-7.868, -7.045, -11.932], [-1.692, -0.218, -11.292], [-6.75, -1.833, -12.028], [-6.28, 3.335, -11.096], [-4.942, -8.405, -10.932], [-3.749, -2.344, -10.9], [-3.857, -5.586, -10.136], [-9.933, -4.037, -9.939], [-5.995, -3.992, -9.926], [-1.617, -4.2, -9.947], [-5.687, 1.425, -9.72], [-7.474, 5.175, -9.942], [-7.932, -5.446, -9.908], [-7.498, -0.175, -10.092], [-3.152, 0.689, -9.321], [-6.068, -8.51, -7.844], [-9.864, -2.81, -7.903], [-1.838, -2.93, -7.858], [-5.863, 2.742, -7.747], [-4.032, -6.969, -7.991], [-5.933, -2.781, -7.887], [-3.784, -1.372, -7.928], [-7.881, -6.874, -7.883], [-7.827, 4.15, -7.79], [-7.874, -1.361, -7.948], [-7.856, -5.478, -5.892], [-5.879, 1.362, -5.855], [-7.851, 0.016, -5.921], [-9.826, -4.137, -5.911], [-3.972, -5.56, -5.941], [-1.973, 1.395, -5.84], [-3.91, 0.024, -5.879], [-5.876, -4.136, -5.929], [-3.922, -11.045, -5.866], [-1.97, -4.232, -5.902], [-7.861, -6.951, -3.931], [-5.896, 2.732, -3.931], [-7.861, -1.39, -3.931], [-9.826, -2.83, -3.931], [-3.93, -6.951, -3.931], [-5.896, -8.391, -3.931], [-3.93, -1.39, -3.931], [-5.896, -2.83, -3.931], [-7.861, 4.171, -3.931], [-1.965, -2.83, -3.931], [-7.861, -5.512, -1.965], [-5.896, 1.39, -1.965], [-7.861, 0.049, -1.965], [-9.826, -4.171, -1.965], [-3.93, -5.512, -1.965], [-1.965, 1.39, -1.965], [-3.93, 0.049, -1.965], [-5.896, -4.171, -1.965], [-3.93, -11.073, -1.965], [-1.965, -4.171, -1.965], [-7.861, -6.951, 0.0], [-5.896, 2.732, 0.0], [-7.861, -1.39, 0.0], [-9.826, -2.83, 0.0], [-3.93, -6.951, 0.0], [-5.896, -8.391, 0.0], [-3.93, -1.39, 0.0], [-5.896, -2.83, 0.0], [-7.861, 4.171, 0.0], [-1.965, -2.83, 0.0], [-7.861, -5.512, 1.965], [-5.896, 1.39, 1.965], [-7.861, 0.049, 1.965], [-9.826, -4.171, 1.965], [-3.93, -5.512, 1.965], [-1.965, 1.39, 1.965], [-3.93, 0.049, 1.965], [-5.896, -4.171, 1.965], [-3.93, -11.073, 1.965], [-1.965, -4.171, 1.965], [-7.861, -6.951, 3.931], [-5.896, 2.732, 3.931], [-7.861, -1.39, 3.931], [-9.826, -2.83, 3.931], [-3.93, -6.951, 3.931], [-5.896, -8.391, 3.931], [-3.93, -1.39, 3.931], [-5.896, -2.83, 3.931], [-7.861, 4.171, 3.931], [-1.965, -2.83, 3.931], [-7.876, -5.521, 5.939], [-5.881, 1.403, 5.887], [-7.816, -0.008, 5.936], [-9.862, -4.209, 5.917], [-3.956, -5.58, 5.897], [-1.938, 1.445, 5.916], [-3.886, 0.118, 5.842], [-5.888, -4.214, 5.888], [-3.97, -11.12, 5.958], [-1.954, -4.277, 5.743], [-3.912, -1.346, 7.759], [-7.87, -1.461, 7.927], [-3.877, -6.885, 7.967], [-7.939, 4.152, 8.007], [-5.853, -2.825, 7.821], [-7.839, -6.824, 8.035], [-2.07, -3.056, 7.655], [-5.941, -8.345, 7.908], [-5.95, 2.736, 7.829], [-9.85, -2.908, 7.91], [-3.156, -4.812, 9.289], [-4.179, 0.124, 9.715], [-7.453, -0.48, 10.107], [-2.135, 1.483, 9.917], [-6.074, 1.458, 9.857], [-5.315, -3.794, 9.975], [-9.904, -3.992, 9.998], [-6.981, -5.408, 10.204], [-0.097, 0.269, 10.261], [-9.753, 0.113, 11.277], [-4.066, -7.558, 11.256], [-5.358, -1.418, 11.483], [-2.051, -1.935, 10.305], [-9.479, -6.887, 10.649], [-8.106, -2.84, 12.22], [-6.851, -6.459, 12.585], [-3.625, 1.205, 12.647], [-7.558, 1.552, 12.747], [-3.321, -3.595, 12.489], [-5.949, -0.724, 13.86], [-5.439, -4.675, 13.667], [-9.075, -7.41, 13.647], [-10.364, -3.132, 14.477], [-2.346, 0.564, 15.812], [-5.365, 1.775, 15.988], [-3.587, -2.114, 15.13], [-10.258, -0.137, 14.619], [-8.286, -5.124, 15.368], [-5.386, -7.763, 15.364], [-7.849, 5.341, 13.752], [-8.472, 2.08, 15.785], [-5.169, -4.69, 16.347], [-7.143, -1.651, 16.569], [-6.765, -5.849, 18.814], [-10.686, -3.051, 18.903], [-11.866, -6.587, 17.379], [-3.055, 0.524, 18.826], [-10.31, 1.36, 18.256], [-8.883, -4.454, 22.777], [-6.848, -8.099, 22.416], [-8.596, 4.828, 21.916], [-6.797, 1.222, 21.09], [-5.961, -2.218, 20.95], [-10.719, -0.585, 22.075]]}, "structure_relaxed_in_r2scan": {"lattice_angstrom": [[-7.861, 5.561, 0.0], [-3.93, -11.122, 0.0], [-3.415, 6.814, 37.161]], "species": ["As", "As", "As", "As", "As", "As", "Ga", "Sr", "Sr", "Sr", "Ga", "Sr", "As", "P", "Ga", "Ga", "Sr", "Sr", "Ga", "P", "P", "P", "P", "Ga", "Ga", "Ga", "Ga", "Ga", "Ga", "Ga", "Ga", "As", "Ga", "As", "As", "As", "As", "Ga", "P", "Ga", "P", "Ga", "P", "Ga", "P", "Ga", "P", "As", "Ga", "As", "Ga", "As", "Ga", "As", "Ga", "As", "Ga", "Ga", "P", "Ga", "P", "Ga", "P", "Ga", "P", "Ga", "P", "As", "Ga", "As", "Ga", "As", "Ga", "As", "Ga", "As", "Ga", "Ga", "P", "Ga", "P", "Ga", "P", "Ga", "P", "Ga", "P", "As", "Ga", "As", "Ga", "As", "Ga", "As", "Ga", "As", "Ga", "Ga", "P", "Ga", "P", "Ga", "P", "Ga", "P", "Ga", "P", "As", "As", "As", "As", "Ga", "As", "Ga", "Ga", "Ga", "Ga", "Ga", "Ga", "Ga", "P", "P", "P", "P", "Ga", "Ga", "P", "Sr", "Ga", "Sr", "Sr", "Sr", "Ga", "Sr", "Sr", "Ga", "P", "Ga", "As", "As", "As", "Sr", "Sr", "Sr", "Sr", "Sr", "Sr", "As", "As", "Sr", "Sr", "Sr", "Sr", "Sr", "Sr", "Sr", "Sr", "Sr", "Sr", "Sr", "Sr"], "cartesian_positions_angstrom": [[-5.177, -7.59, -17.882], [-4.326, 0.955, -15.417], [-10.577, -6.368, -15.544], [-8.334, -1.159, -15.686], [-2.572, -3.388, -13.762], [-4.341, -7.899, -13.918], [-7.8, -3.188, -14.136], [-10.024, -4.948, -12.834], [-4.547, 0.994, -12.367], [-5.576, -5.053, -12.756], [-8.601, 2.319, -11.967], [-9.742, -0.918, -12.7], [-7.939, -7.047, -11.908], [-1.83, -0.039, -11.205], [-6.572, -1.851, -12.094], [-6.323, 3.3, -11.062], [-4.989, -8.322, -10.928], [-3.673, -2.347, -10.861], [-3.786, -5.569, -10.128], [-9.957, -4.078, -9.948], [-5.964, -4.031, -9.954], [-1.631, -4.24, -9.861], [-5.685, 1.427, -9.662], [-7.592, 5.189, -9.978], [-7.942, -5.446, -9.935], [-7.466, -0.21, -10.134], [-3.194, 0.768, -9.296], [-6.079, -8.481, -7.824], [-9.875, -2.84, -7.923], [-1.879, -2.884, -7.851], [-5.876, 2.775, -7.728], [-4.019, -6.977, -7.989], [-5.914, -2.807, -7.907], [-3.836, -1.327, -7.924], [-7.891, -6.843, -7.875], [-7.859, 4.18, -7.792], [-7.87, -1.391, -7.963], [-7.857, -5.463, -5.89], [-5.889, 1.356, -5.853], [-7.867, 0.011, -5.947], [-9.827, -4.128, -5.906], [-3.964, -5.566, -5.95], [-1.975, 1.394, -5.838], [-3.915, 0.029, -5.871], [-5.868, -4.144, -5.921], [-3.92, -11.028, -5.867], [-1.981, -4.219, -5.906], [-7.861, -6.951, -3.931], [-5.896, 2.732, -3.931], [-7.861, -1.39, -3.931], [-9.826, -2.83, -3.931], [-3.93, -6.951, -3.931], [-5.896, -8.391, -3.931], [-3.93, -1.39, -3.931], [-5.896, -2.83, -3.931], [-7.861, 4.171, -3.931], [-1.965, -2.83, -3.931], [-7.861, -5.512, -1.965], [-5.896, 1.39, -1.965], [-7.861, 0.049, -1.965], [-9.826, -4.171, -1.965], [-3.93, -5.512, -1.965], [-1.965, 1.39, -1.965], [-3.93, 0.049, -1.965], [-5.896, -4.171, -1.965], [-3.93, -11.073, -1.965], [-1.965, -4.171, -1.965], [-7.861, -6.951, 0.0], [-5.896, 2.732, 0.0], [-7.861, -1.39, 0.0], [-9.826, -2.83, 0.0], [-3.93, -6.951, 0.0], [-5.896, -8.391, 0.0], [-3.93, -1.39, 0.0], [-5.896, -2.83, 0.0], [-7.861, 4.171, 0.0], [-1.965, -2.83, 0.0], [-7.861, -5.512, 1.965], [-5.896, 1.39, 1.965], [-7.861, 0.049, 1.965], [-9.826, -4.171, 1.965], [-3.93, -5.512, 1.965], [-1.965, 1.39, 1.965], [-3.93, 0.049, 1.965], [-5.896, -4.171, 1.965], [-3.93, -11.073, 1.965], [-1.965, -4.171, 1.965], [-7.861, -6.951, 3.931], [-5.896, 2.732, 3.931], [-7.861, -1.39, 3.931], [-9.826, -2.83, 3.931], [-3.93, -6.951, 3.931], [-5.896, -8.391, 3.931], [-3.93, -1.39, 3.931], [-5.896, -2.83, 3.931], [-7.861, 4.171, 3.931], [-1.965, -2.83, 3.931], [-7.845, -5.534, 5.939], [-5.886, 1.382, 5.896], [-7.806, -0.062, 5.985], [-9.81, -4.203, 5.946], [-3.922, -5.522, 5.846], [-1.926, 1.437, 5.913], [-3.882, 0.093, 5.887], [-5.868, -4.188, 5.899], [-3.931, -11.093, 5.937], [-1.915, -4.262, 5.755], [-3.876, -1.349, 7.832], [-7.803, -1.562, 8.006], [-3.771, -6.933, 7.808], [-7.931, 4.171, 7.939], [-5.748, -2.886, 7.898], [-7.815, -6.803, 8.017], [-1.958, -3.009, 7.682], [-5.956, -8.353, 7.897], [-5.891, 2.786, 7.796], [-9.838, -2.997, 8.037], [-2.81, -4.982, 9.112], [-4.211, 0.158, 9.814], [-7.426, -0.376, 10.132], [-2.21, 1.477, 9.91], [-6.07, 1.561, 9.828], [-4.984, -4.192, 9.831], [-10.369, -3.896, 10.227], [-7.107, -5.022, 10.382], [-0.366, 0.051, 10.086], [-9.573, 0.091, 11.173], [-4.491, -7.154, 10.814], [-5.474, -1.156, 11.725], [-2.424, -2.274, 10.575], [-9.457, -6.738, 10.599], [-8.283, -2.654, 12.246], [-7.038, -6.529, 12.833], [-3.75, 1.495, 12.626], [-7.576, 1.853, 12.719], [-4.744, -3.461, 12.15], [-6.024, -0.272, 13.885], [-5.975, -4.615, 13.882], [-9.454, -7.117, 13.733], [-10.187, -2.719, 14.997], [-2.322, 0.656, 15.398], [-5.409, 1.808, 15.893], [-3.793, -2.028, 14.824], [-10.649, 0.131, 13.992], [-8.41, -5.047, 15.613], [-5.295, -7.629, 15.633], [-7.703, 6.287, 13.182], [-8.792, 1.883, 15.62], [-5.37, -4.407, 16.352], [-7.737, -1.191, 16.286], [-6.724, -5.846, 18.847], [-10.64, -3.006, 18.845], [-11.88, -6.589, 16.671], [-2.913, 0.654, 18.65], [-10.409, 1.361, 18.098], [-8.927, -4.416, 22.765], [-6.849, -8.094, 22.145], [-8.578, 4.912, 21.846], [-6.815, 1.291, 20.961], [-6.073, -2.149, 20.86], [-10.712, -0.459, 21.941]]}}], "notes_on_the_results": {"notes": ["in cell 1 the two interfaces together are rich in the semiconductor's anions, as the search could choose among a face's endings and add atoms; a real contact with fewer to draw on could have another barrier", "in cell 1 none of the contact's atoms is clear of the semiconductor's, so the Fermi level is the reacted layer's, which needn't be a metal", "in its cell the two crystals have mixed, so the interface isn't abrupt: the barrier there is that of the mixed layer found, and not of the contact's own crystal and face, and the interface energy includes the heat of that reaction, as far as this thin cell and short search let it go", "the search could add or remove atoms at the chemical potentials given, as if from a reservoir, and the interface energy includes what that gained; had the two crystals been their only source, with pure elements left over or the alloy's proportions shifted, the same cells would give −2.39 J/m², or less if those elements reacted in turn", "in cell 1 the thin contact has sheared, changed its structure or lost its order, as most atoms in its middle have left its crystal's sites, and the interface energy includes what that gained"]}, "run_times": ["structure search with the learned potential PET-MAD, 3 runs (122 to 161 atoms): 539 to 656 s each on 16 vCPUs (AMD EPYC).", "r²SCAN relaxation in our DFT code (161 atoms): 844 s on 16 vCPUs (AMD EPYC).", "r²SCAN single point in our DFT code (161 atoms): 176 s on 60 vCPUs (AMD EPYC)."]}